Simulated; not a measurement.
{"material": "amorphous SiO₂/largely crystalline HfO₂ with an oxide layer of 50% Al and 50% Hg", "family": "dipole layers between amorphous silica and largely crystalline hafnia", "design": {"dopant": "Hg", "codopant": "Al", "share": 50}, "added_cations_1e14_per_cm2": {"Al": 3.63, "Hg": 3.63}, "method": "Learned potentials made this structure. NEP89 quenched the two films, and PET-MAD relaxed them, and then, with every mass set to 25 u, melted the middle of the stack at 5000 K, held it at 3200 K for 4.5 ps, cooled it to 1400 K in 9 ps and then to 100 K, and relaxed it. r²SCAN at 500 eV (PAW, Γ point, dipole correction) then relaxed it for up to 12 steps, towards 0.12 eV/Å. Atoms tagged 0 stayed where the potentials put them, and those tagged 2 moved as one body. The undoped stacks' and crystalline oxides' values were calculated beforehand in the DFT code, with the same PAW files. A threshold shift is the vacuum step of a blank, which is the same stack with a layer of HfO₂, less this stack's.", "check_against_measurements": "This method missed its check: for six elements, differences between mean shifts were 0.32 V off, where 0.25 was allowed and predicting no change gives 0.44. That supports a large change's direction, and not its size. The other quantities are unchecked. Measured with Al alone, in other stacks: +40 mV for each 10¹⁴/cm² (Suarez-Segovia et al., IEEE Electron Device Letters), and +0.12 V for 0.56 nm of its oxide (Zheng et al., IEEE Transactions on Electron Devices, 2022). No measured shift was compared for Hg.", "limits": "There is no silicon channel, gate metal or fixed charge, and the layer was put at the interface by hand. The potentials have no explicit long-range electrostatics. PET-MAD's energies favour large dipoles more than r²SCAN's do, so it probably exaggerates differences between layers. The slab's free faces can set its gap. The melt's height is fixed by an assumed volume for each oxide, which the added thickness mostly repeats.", "note": "This is one small glass. Its step scatters from glass to glass by 0.6 to 1.2 V, depending on the layer, so only the mean of many is a prediction. A state's shares are as the DFT code divides it among the atoms, and another division would give other shares.", "zero_of_the_shifts": "The blank only adds HfO₂ to HfO₂, which should shift nothing, yet its vacuum step lies 0.26 ± 0.05 V from that of the stack with no layer, for an unknown cause. So the zero of these shifts is unsure by about that much, and those from the blank were mostly more negative than the measured ones.", "threshold_shift_of_all_cells_V": {"mean": -0.323, "standard_error": 0.075, "cells": 103, "mean_from_the_stack_with_no_layer": -0.052}, "r2SCAN": {"vacuum_step_hafnia_less_silica_eV": -0.663, "slab_gap_eV": 2.749, "highest_filled_state_shares": {"Si": 0.0, "O": 0.94, "Hf": 0.04, "Hg": 0.01, "Al": 0.01}, "lowest_empty_state_shares": {"Si": 0.03, "O": 0.51, "Hf": 0.02, "Hg": 0.41, "Al": 0.02}, "threshold_shift_V": -0.585, "largest_force_left_eV_per_angstrom": 0.119, "dopants": {"Al": {"effective_coordination_number": 4.14, "oxygen_bond_angstrom": 1.785, "share_of_its_oxygens_on_Si": 0.53, "share_of_its_oxygens_on_Hf": 0.53}, "Hg": {"effective_coordination_number": 2.48, "oxygen_bond_angstrom": 2.072, "share_of_its_oxygens_on_Si": 0.6, "share_of_its_oxygens_on_Hf": 0.5}}, "Si_O_Si_bridges": 40, "oxygens_on_one_Si": 16, "O_O_bonds": 0}, "structure_from_the_learned_potentials": {"cell_angstrom": [10.5, 10.5, 29.0], "elements": "Si O O O O O O Si O Si O O Si O Si Si O O O O O O O Si O Si Si Si O Si O O Si O Si O O O Si Si O O O O O O Si Si O O O O O O Si Si O O O O O Si Si O O O O Si O Si O Si Hf O O Hf O O Hf Hf Hf O O Hf O O Hf O O O O O O Hf Hf O O Hf O O O O O O O O Hf O O Hf O O Hf Hf O O Hf O O O O O O Hf O Hf O O O Hf O O O Hf Hf Hf Hf O O O O O Hf Hf Hg O Hg O O O Al Al Hg O O O Al O Hg O Al O", "tags": "111010101010111010011001010101100011111010010110000111001101001101000001211112221112221121212212111211121112221221221211222121111212212121212222111111111111111111", "positions_angstrom": [[9.64, 3.266, 15.184], [5.021, 3.56, 14.741], [0.789, 3.432, 15.517], [4.388, 4.452, 6.381], [3.235, 9.281, 11.44], [7.135, 4.186, 6.314], [3.152, 3.779, 12.665], [8.097, 5.47, 6.69], [7.656, 1.984, 12.269], [2.338, 1.19, 6.126], [6.436, 1.382, 10.091], [5.652, 2.505, 7.759], [5.532, 7.34, 9.943], [6.847, 6.386, 10.283], [0.549, 6.63, 12.692], [0.326, 8.301, 8.751], [7.971, 9.488, 11.917], [5.387, 7.601, 8.359], [7.51, 8.94, 7.292], [5.46, 10.4, 12.544], [6.68, 6.2, 15.327], [2.685, 3.723, 8.094], [7.8, 0.941, 7.883], [3.896, 4.533, 13.958], [9.202, 10.196, 5.737], [6.779, 2.591, 11.112], [0.176, 9.542, 6.068], [2.727, 7.88, 10.782], [9.549, 5.746, 5.989], [3.759, 2.612, 11.666], [10.035, 7.92, 12.566], [5.148, 8.707, 6.097], [6.307, 1.23, 8.53], [0.181, 9.492, 7.683], [3.832, 10.208, 12.619], [8.992, 4.808, 15.207], [9.788, 8.682, 10.022], [4.009, 6.954, 10.38], [7.321, 5.092, 9.427], [5.132, 10.328, 6.354], [10.297, 5.343, 12.08], [1.743, 5.409, 6.154], [5.978, 4.854, 8.595], [1.877, 7.008, 11.839], [0.517, 6.892, 7.96], [3.355, 2.336, 10.105], [8.097, 6.006, 15.988], [0.481, 6.482, 6.386], [0.49, 7.967, 5.601], [2.345, 2.781, 5.668], [3.814, 0.568, 5.808], [5.899, 8.662, 10.761], [1.778, 8.325, 9.539], [4.511, 5.929, 13.543], [2.765, 4.144, 6.523], [6.256, 7.944, 7.028], [7.601, 3.812, 10.387], [6.193, 8.124, 13.463], [8.501, 5.274, 8.265], [3.313, 1.248, 12.446], [6.557, 0.323, 5.691], [7.849, 10.387, 6.622], [6.415, 9.085, 12.23], [10.121, 0.026, 12.301], [1.267, 0.123, 5.496], [5.335, 3.015, 11.709], [5.297, 0.058, 7.979], [2.272, 2.344, 8.839], [1.971, 1.234, 7.709], [5.749, 4.013, 7.205], [7.004, 6.656, 6.41], [9.507, 9.079, 11.598], [10.094, 2.088, 23.069], [4.873, 7.235, 19.642], [4.714, 9.117, 17.945], [3.6, 7.369, 18.064], [2.186, 8.925, 17.61], [3.696, 3.837, 23.495], [2.254, 7.335, 21.974], [4.845, 5.585, 23.061], [4.793, 3.878, 16.833], [10.009, 3.876, 19.647], [2.99, 4.755, 15.319], [10.092, 5.587, 23.077], [6.094, 5.586, 21.476], [6.136, 0.335, 23.443], [10.304, 1.674, 19.631], [2.174, 3.935, 19.877], [8.945, 7.338, 23.504], [4.198, 7.788, 15.808], [8.948, 0.344, 23.503], [2.052, 0.444, 19.896], [8.946, 3.836, 23.499], [4.843, 9.082, 23.067], [1.009, 9.028, 19.278], [0.844, 9.08, 21.492], [6.527, 3.108, 17.38], [8.702, 3.783, 18.085], [7.405, 7.246, 19.732], [0.887, 3.839, 23.442], [10.198, 7.345, 19.002], [4.779, 3.685, 19.184], [8.469, 1.942, 18.866], [3.372, 9.084, 21.68], [1.914, 0.658, 15.707], [2.112, 5.994, 17.588], [1.162, 5.455, 15.924], [8.623, 2.088, 21.68], [0.888, 0.337, 23.442], [7.509, 7.337, 21.97], [7.906, 0.336, 14.428], [3.696, 7.335, 23.494], [10.095, 9.086, 23.079], [5.99, 5.546, 19.326], [8.622, 9.089, 21.692], [3.368, 5.586, 21.678], [6.128, 9.016, 19.329], [0.851, 2.086, 21.486], [4.68, 1.086, 19.049], [7.015, 0.239, 19.927], [0.842, 5.59, 21.49], [3.375, 2.084, 21.685], [6.137, 3.842, 23.442], [6.356, 2.108, 19.29], [3.697, 0.333, 23.498], [3.642, 9.73, 16.097], [3.219, 2.679, 17.152], [9.057, 7.235, 16.375], [10.001, 10.265, 19.272], [7.51, 0.338, 21.975], [7.594, 8.846, 17.886], [8.621, 5.588, 21.689], [6.136, 7.332, 23.438], [0.846, 5.474, 19.26], [7.507, 3.838, 21.97], [3.072, 2.201, 19.18], [4.843, 2.085, 23.074], [10.37, 4.952, 17.483], [6.097, 2.092, 21.491], [4.882, 5.728, 17.571], [0.886, 7.338, 23.452], [6.097, 9.081, 21.485], [2.258, 3.835, 21.969], [2.26, 0.334, 21.971], [1.015, 0.19, 13.919], [2.165, 7.289, 19.811], [7.763, 9.881, 16.18], [7.732, 5.658, 17.686], [0.892, 6.471, 14.262], [1.056, 2.034, 18.142], [8.605, 7.38, 18.212], [8.816, 1.074, 13.135], [0.387, 3.942, 10.832], [9.715, 2.403, 13.839], [3.276, 9.657, 14.015], [9.053, 2.547, 16.465], [1.633, 2.186, 16.508], [5.128, 0.407, 15.928], [6.069, 1.658, 14.432], [7.302, 4.0, 19.836], [5.337, 7.073, 14.578], [0.822, 2.486, 9.58]]}, "structure_after_r2SCAN": {"cell_angstrom": [10.5, 10.5, 29.0], "elements": "Si O O O O O O Si O Si O O Si O Si Si O O O O O O O Si O Si Si Si O Si O O Si O Si O O O Si Si O O O O O O Si Si O O O O O O Si Si O O O O O Si Si O O O O Si O Si O Si Hf O O Hf O O Hf Hf Hf O O Hf O O Hf O O O O O O Hf Hf O O Hf O O O O O O O O Hf O O Hf O O Hf Hf O O Hf O O O O O O Hf O Hf O O O Hf O O O Hf Hf Hf Hf O O O O O Hf Hf Hg O Hg O O O Al Al Hg O O O Al O Hg O Al O", "tags": "111010101010111010011001010101100011111010010110000111001101001101000001211112221112221121212212111211121112221221221211222121111212212121212222111111111111111111", "positions_angstrom": [[9.963, 3.104, 14.828], [5.251, 3.42, 14.48], [1.105, 3.246, 15.185], [4.388, 4.452, 6.381], [3.341, 9.379, 11.224], [7.135, 4.186, 6.314], [3.227, 3.752, 12.523], [8.097, 5.47, 6.69], [7.739, 1.973, 12.239], [2.338, 1.19, 6.126], [6.496, 1.344, 10.082], [5.652, 2.505, 7.759], [5.567, 7.326, 9.933], [6.857, 6.353, 10.288], [0.631, 6.664, 12.638], [0.326, 8.301, 8.751], [8.081, 9.573, 11.801], [5.387, 7.601, 8.359], [7.51, 8.94, 7.292], [5.588, 10.379, 12.442], [7.023, 6.06, 15.0], [2.685, 3.723, 8.094], [7.8, 0.941, 7.883], [4.139, 4.434, 13.74], [9.202, 10.196, 5.737], [6.852, 2.564, 11.084], [0.176, 9.542, 6.068], [2.778, 7.957, 10.678], [9.549, 5.746, 5.989], [3.838, 2.56, 11.581], [10.029, 7.893, 12.586], [5.148, 8.707, 6.097], [6.307, 1.23, 8.53], [0.181, 9.492, 7.683], [3.966, 10.174, 12.483], [9.314, 4.634, 14.866], [9.784, 8.547, 9.994], [4.042, 6.974, 10.369], [7.332, 5.073, 9.423], [5.132, 10.328, 6.354], [10.388, 5.383, 12.021], [1.743, 5.409, 6.154], [5.978, 4.854, 8.595], [1.886, 7.158, 11.746], [0.517, 6.892, 7.96], [3.4, 2.256, 10.042], [8.42, 5.803, 15.673], [0.481, 6.482, 6.386], [0.49, 7.967, 5.601], [2.345, 2.781, 5.668], [3.814, 0.568, 5.808], [6.017, 8.674, 10.657], [1.814, 8.386, 9.446], [4.814, 5.784, 13.274], [2.765, 4.144, 6.523], [6.256, 7.944, 7.028], [7.656, 3.779, 10.338], [6.419, 8.076, 13.305], [8.501, 5.274, 8.265], [3.447, 1.22, 12.417], [6.557, 0.323, 5.691], [7.849, 10.387, 6.622], [6.547, 9.094, 12.116], [10.307, -0.061, 12.098], [1.267, 0.123, 5.496], [5.398, 3.02, 11.601], [5.297, 0.058, 7.979], [2.272, 2.344, 8.839], [1.971, 1.234, 7.709], [5.749, 4.013, 7.205], [7.004, 6.656, 6.41], [9.582, 9.021, 11.546], [10.411, 1.771, 22.731], [5.187, 6.936, 19.366], [4.961, 8.839, 17.7], [3.891, 7.087, 17.809], [2.443, 8.621, 17.298], [4.013, 3.52, 23.158], [2.571, 7.018, 21.636], [5.162, 5.268, 22.724], [5.025, 3.657, 16.575], [10.27, 3.568, 19.33], [3.274, 4.667, 15.107], [10.409, 5.27, 22.74], [6.411, 5.269, 21.139], [6.453, 0.018, 23.105], [10.544, 1.388, 19.318], [2.473, 3.63, 19.543], [9.261, 7.021, 23.166], [4.461, 7.55, 15.545], [9.265, 0.027, 23.166], [2.381, 0.114, 19.552], [9.262, 3.519, 23.161], [5.16, 8.765, 22.73], [1.286, 8.737, 18.97], [1.161, 8.763, 21.154], [6.792, 2.855, 17.012], [8.976, 3.505, 17.737], [7.723, 6.938, 19.409], [1.204, 3.522, 23.104], [10.497, 7.039, 18.718], [5.07, 3.419, 18.833], [8.744, 1.643, 18.467], [3.689, 8.767, 21.342], [2.126, 0.411, 15.476], [2.4, 5.695, 17.345], [1.415, 5.278, 15.685], [8.94, 1.771, 21.342], [1.205, 0.02, 23.104], [7.826, 7.02, 21.632], [8.225, 0.241, 14.276], [4.013, 7.018, 23.157], [10.412, 8.769, 22.741], [6.297, 5.264, 19.014], [8.939, 8.772, 21.355], [3.685, 5.268, 21.341], [6.426, 8.717, 19.011], [1.168, 1.769, 21.149], [4.973, 0.824, 18.635], [7.303, -0.058, 19.582], [1.159, 5.273, 21.152], [3.692, 1.767, 21.348], [6.454, 3.525, 23.104], [6.65, 1.809, 18.94], [4.013, 0.016, 23.16], [3.885, 9.465, 15.855], [3.463, 2.424, 16.826], [9.412, 6.992, 16.108], [10.282, 9.975, 18.959], [7.827, 0.021, 21.638], [7.863, 8.524, 17.559], [8.938, 5.271, 21.351], [6.453, 7.015, 23.1], [1.132, 5.163, 18.969], [7.824, 3.521, 21.632], [3.34, 1.884, 18.847], [5.16, 1.768, 22.737], [10.651, 4.667, 17.189], [6.414, 1.775, 21.154], [5.202, 5.502, 17.263], [1.203, 7.02, 23.114], [6.414, 8.764, 21.147], [2.575, 3.518, 21.632], [2.576, 0.017, 21.633], [1.156, -0.011, 13.738], [2.474, 7.008, 19.503], [8.06, 9.622, 15.908], [8.04, 5.394, 17.341], [1.119, 6.469, 14.149], [1.309, 1.763, 17.843], [8.911, 7.095, 17.919], [8.988, 0.99, 12.906], [0.43, 3.921, 10.838], [10.026, 2.297, 13.45], [3.441, 9.449, 13.8], [9.365, 2.344, 16.078], [1.865, 1.97, 16.213], [5.437, 0.052, 15.656], [6.341, 1.53, 14.422], [7.598, 3.696, 19.491], [5.629, 6.906, 14.337], [0.843, 2.45, 9.602]]}, "run_times": ["melt and quench of 2 cells with the learned potential PET-MAD, 64 runs (162 atoms): 2,296 to 6,358 s each on 4 vCPUs (AMD EPYC, Intel Xeon).", "r²SCAN relaxation, 126 runs (162 atoms): 115 to 1,462 s each on 16 vCPUs (AMD EPYC, Intel Xeon).", "HSE06 single point, 4 runs (162 atoms): 617 to 666 s each on 16 vCPUs (AMD EPYC)."]}